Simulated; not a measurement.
{"formula": "Bi12SnO20", "space_group": "I23", "property": "second-order optical susceptibility", "method": {"name": "r²SCAN perturbation theory to third order, for the electrons at low frequency with the ions held", "program": "The DFT code, with our own scripts for the figures over directions", "known_error": "In our tests on 17 crystals with gaps over 1.5 eV in r²SCAN, a main entry was typically 15% from the one measured with infrared light and at worst 3 times it, in NaNO₂, and small entries were far rougher."}, "notes": ["The response has local fields but no excitons, and keeps r²SCAN's own gap, which is about 2.9 eV on its k-mesh, though a mesh can miss the band edges.", "d is half of χ⁽²⁾, in Voigt's notation with x, y and z along a, b and c. Symmetry, and Kleinman's at low frequency, gives the entries that aren't listed, and all change sign in the inverted crystal.", "A powder's d is Kurtz and Perry's root mean square over orientations, which ignores phase matching. The largest d is a size, without its sign.", "Miller's ratio is the powder's d over the cube of the mean linear susceptibility.", "A direction in square brackets is a lattice vector's.", "The tests that give the known error had no compound of Bi.", "The values leave out spin–orbit coupling.", "The remaining notes are on the crystal's structure and ground state.", "With spin–orbit coupling a gap in r²SCAN is usually too narrow, so it needn't be nearer the real one than the gap without."], "caution": "The crystal's structure or ground state is in some doubt; see the notes after the results.", "values": {"powder_d_pm_per_V": 2.6, "largest_d_with_pump_and_harmonic_polarised_alike_pm_per_V": 3.55, "light_polarised_for_that_d": "along [111]", "d_pm_per_V": {"d14": -3.08}, "refractive_index": 2.392, "miller_ratio_pm_per_V": 0.025}, "structure": {"cell": {"a": 10.26}, "sites": [["Bi", "24f", 0.0153, 0.1767, 0.3198], ["Sn", "2a", 0, 0, 0], ["O", "8c", 0.1888, 0.1888, 0.1888], ["O", "8c", 0.3894, 0.3894, 0.3894], ["O", "24f", 0.0119, 0.3661, 0.7455]], "relaxed_in": "r²SCAN", "starting_structure": "a calculated one from the Materials Cloud three-dimensional crystals database, as copied in the data set Massive Atomic Diversity"}, "ground_state": {"method": "r²SCAN", "program": "dft", "energy_above_hull_meV_per_atom": 16, "magnetic_order": "none"}, "notes_on_the_results": {"notes": ["The remaining notes are on the crystal's structure and ground state.", "The ground state's band edges weren't searched for again with spin–orbit coupling, so its gap with that may be too wide.", "Without spin–orbit coupling, a wide gap in r²SCAN of an oxide of Bi is typically within about 10% of the measured edge of absorption."]}, "run_times": {"this_property": ["r²SCAN DFPT Raman tensors and χ⁽²⁾ with their ground state (33 atoms, 2×2×2 k-mesh, 3×3×3 k-mesh for the density and further k-points of its own for the field's response): 5.0 min on 16 vCPUs (AMD EPYC)."]}}